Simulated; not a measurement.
{"formula": "MgZrAu2Ga2", "space_group": "P-6m2", "property": "relaxed structure and formation energy", "method": {"name": "r²SCAN", "program": "our DFT code", "known_error": "On alloys and other crystals with few anions or none in our tests, it missed measured formation enthalpies by 0.05 eV per atom and volumes by 1.5% on average. Its competing phases and elements may have used any of our builds. Put on one zero, their energies agreed within 0.13 meV per atom in nine of ten, but about one magnetic run in fifty ended in another state."}, "notes": ["A learned potential took the relaxation's first steps, and DFT finished it. No distortion of lower symmetry was looked for, except any that an order of spins or orbitals brings, so the crystal may be unstable against one.", "The values with spin–orbit coupling rest on a further run, with no atom moved. All the others leave it out. In our tests on six compounds, our DFT code and VASP differed by 0.01 eV per atom on average in the coupling's effect on the formation energy.", "The hull is built from a list of measured and predicted phases of these elements, in the same method. Most of those were relaxed by a learned potential and then loosely by DFT, which in a few left the potential's cell as it was.", "In our tests the cohesive energies of 22 transition metals missed by 0.4 eV per atom on average, and a compound carries its elements' errors in proportion.", "The states at the Fermi level are averaged over about 0.1 eV.", "Our list of phases has no other structure of this formula, so none was compared."], "structure": {"cell": {"a": 4.403, "c": 6.486}, "sites": [["Mg", "1a", 0, 0, 0], ["Zr", "1b", 0, 0, 0.5], ["Au", "2h", "1/3", "2/3", 0.2404], ["Ga", "2i", "2/3", "1/3", 0.2861]], "relaxed_in": "r²SCAN", "before_relaxation": {"source": "a calculated one, made by putting other elements into a structure from the Materials Project or the Crystallography Open Database and relaxing it with the learned potential PET-OMat", "space_group": "P-6m2", "cell": {"a": 4.413, "c": 6.608}, "sites": [["Mg", "1a", 0, 0, 0], ["Zr", "1b", 0, 0, 0.5], ["Au", "2h", "1/3", "2/3", 0.2342], ["Ga", "2i", "2/3", "1/3", 0.2822]]}}, "values": {"formation_energy_eV_per_atom": -0.57, "energy_above_hull_meV_per_atom": 8, "cohesive_energy_eV_per_atom": 3.89, "band_gap_eV": 0.0, "states_at_fermi_level_per_eV_per_atom": 0.25, "unenhanced_sommerfeld_coefficient_mJ_per_K2_per_mol_of_atoms": 0.6, "density_g_per_cm3": 9.89, "volume_Å3_per_atom": 18.15, "magnetic_order": "none", "formation_energy_with_spin_orbit_eV_per_atom": -0.591, "band_gap_with_spin_orbit_eV": 0.0, "states_at_fermi_level_with_spin_orbit_per_eV_per_atom": 0.25, "dimensions_of_bonding": 3, "is_polar": false, "nearest_neighbours_Å": {"Au–Ga": 2.56, "Zr–Ga": 2.9, "Mg–Au": 2.98}, "neighbours": {"Mg": "6 Au at 2.98 Å, 6 Ga at 3.15 Å and 2 Zr at 3.24 Å", "Zr": "6 Ga at 2.90 Å, 6 Au at 3.05 Å and 2 Mg at 3.24 Å", "Au": "3 Ga at 2.56 Å, 3 Mg at 2.98 Å, 3 Zr at 3.05 Å and 1 Au at 3.12 Å", "Ga": "3 Au at 2.56 Å, 1 Ga at 2.78 Å, 3 Zr at 2.90 Å and 3 Mg at 3.15 Å"}, "lowest_mixture_of_other_formulas": [{"formula": "MgAu2Ga", "space_group": "P6_3/mmc", "share_of_atoms": 0.333, "formation_energy_eV_per_atom": -0.438, "structure_is_from": "the Materials Project"}, {"formula": "ZrGa2", "space_group": "Imma", "share_of_atoms": 0.25, "formation_energy_eV_per_atom": -0.642, "structure_is_from": "our own calculations"}, {"formula": "ZrAuGa", "space_group": "P-6m2", "share_of_atoms": 0.25, "formation_energy_eV_per_atom": -0.68, "structure_is_from": "the Materials Project"}, {"formula": "MgAu", "space_group": "Pm-3m", "share_of_atoms": 0.167, "formation_energy_eV_per_atom": -0.61, "structure_is_from": "the Materials Project"}], "energy_above_that_mixture_meV_per_atom": 8}, "notes_on_the_results": {"notes": ["The formation energy is relative to hcp Mg, ω-Zr (lower in r²SCAN than its usual form), fcc Au and α-Ga.", "The ZrGa₂ in the mixture lies 26 meV per atom below a measured form, which is in space group Cmmm (COD 1522709).", "No lower state came from starting with parallel or opposed spins."]}, "run_times": {"relaxation_and_ground_state": ["Our DFT code, r²SCAN single point, 8 runs: from 8 s (6 atoms, 384 k-points, light settings) to 21 s (12 atoms, 192 k-points, spin-polarised, light settings) on 4 vCPUs (AMD EPYC), summing to 1.8 min.", "Our DFT code, r²SCAN single point, 2 runs (12 atoms, spin-polarised, light settings): 15 s (256 k-points) and 18 s (192 k-points) on 16 vCPUs (AMD EPYC).", "Our DFT code, r²SCAN relaxation (6 atoms, 486 k-points, 6 steps): 24 s on 4 vCPUs (AMD EPYC).", "Our DFT code, r²SCAN single point with band energies (6 atoms, 486 k-points, bands at 174 k-points): 22 s on 4 vCPUs (AMD EPYC).", "Our DFT code, r²SCAN single point with density of states (6 atoms, 245 k-points, 1,960-point k-mesh for the density of states): 17 s on 4 vCPUs (AMD EPYC).", "Our DFT code, r²SCAN+SOC single point with density of states (6 atoms, 245 k-points, 1,960-point k-mesh for the density of states): 20 s on 16 vCPUs (AMD EPYC).", "Together these used 25 vCPU-minutes."]}}